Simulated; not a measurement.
{"formula": "Ca3Ag4Al4", "space_group": "I-43m", "property": "relaxed structure and formation energy", "method": {"name": "r²SCAN", "program": "dft", "known_error": "On alloys and other crystals with few anions or none in our tests, it missed measured formation enthalpies by 0.05 eV per atom and volumes by 1.5% on average. Its competing phases and elements may have used any of our builds. Put on one zero, their energies agreed within 0.13 meV per atom in nine of ten, but about one magnetic run in fifty ended in another state."}, "notes": ["A learned potential took the relaxation's first steps, and DFT finished it. No distortion of lower symmetry was looked for, except any that an order of spins or orbitals brings, so the crystal may be unstable against one.", "The hull is built from a list of measured and predicted phases of these elements, in the same method. Most of those were relaxed by a learned potential and then loosely by DFT, which in a few left the potential's cell as it was.", "In our tests the cohesive energies of 22 transition metals missed by 0.4 eV per atom on average, and a compound carries its elements' errors in proportion.", "The states at the Fermi level are averaged over about 0.1 eV.", "The formation energy is relative to fcc Ca, fcc Ag and fcc Al.", "Our list of phases has no other structure of this formula, so none was compared."], "structure": {"cell": {"a": 7.924}, "sites": [["Ca", "6b", 0, 0.5, 0.5], ["Ag", "8c", 0.1952, 0.1952, 0.1952], ["Al", "8c", 0.3753, 0.3753, 0.3753]], "relaxed_in": "r²SCAN", "before_relaxation": {"source": "a calculated one from the Alexandria database", "space_group": "I-43m", "cell": {"a": 7.977}, "sites": [["Ca", "6b", 0, 0.5, 0.5], ["Ag", "8c", 0.1954, 0.1954, 0.1954], ["Al", "8c", 0.3754, 0.3754, 0.3754]]}}, "values": {"formation_energy_eV_per_atom": -0.27, "energy_above_hull_meV_per_atom": 54, "cohesive_energy_eV_per_atom": 3.19, "band_gap_eV": 0.0, "states_at_fermi_level_per_eV_per_atom": 0.63, "unenhanced_sommerfeld_coefficient_mJ_per_K2_per_mol_of_atoms": 1.48, "density_g_per_cm3": 4.4, "volume_Å3_per_atom": 22.62, "magnetic_order": "none", "dimensions_of_bonding": 3, "is_polar": false, "nearest_neighbours_Å": {"Ag–Al": 2.47, "Ca–Ag": 3.26}, "neighbours": {"Ca": "8 Ag (4 at 3.26 and 4 at 3.75 Å), 4 Al at 3.29 Å and 4 Ca at 3.96 Å", "Ag": "4 Al (1 at 2.47 and 3 at 2.66 Å) and 6 Ca (3 at 3.26 and 3 at 3.75 Å)", "Al": "4 Ag (1 at 2.47 and 3 at 2.66 Å), 3 Al at 2.80 Å and 3 Ca at 3.29 Å"}, "lowest_mixture_of_other_formulas": [{"formula": "Ca2Ag3Al", "space_group": "P6_3/mmc", "share_of_atoms": 0.409, "formation_energy_eV_per_atom": -0.317, "structure_is_from": "Alexandria"}, {"formula": "CaAg2Al3", "space_group": "P6/mmm", "share_of_atoms": 0.364, "formation_energy_eV_per_atom": -0.302, "structure_is_from": "Alexandria"}, {"formula": "Ca2AgAl3", "space_group": "P6_3/mmc", "share_of_atoms": 0.227, "formation_energy_eV_per_atom": -0.367, "structure_is_from": "Alexandria"}], "energy_above_that_mixture_meV_per_atom": 54}, "notes_on_the_results": {"notes": ["No lower state came from starting with parallel or opposed spins."]}, "run_times": {"relaxation_and_ground_state": ["The learned potential PET-MAD, first guess at the structure, which DFT may not use (11 atoms): 9 s on 4 vCPUs (AMD EPYC).", "r²SCAN single point, 8 runs (11 atoms): from 7 s (5×5×5 k-mesh, light settings) to 22 s (32 k-points, spin-polarised) on 4 vCPUs (AMD EPYC), summing to 1.8 min.", "r²SCAN single point, 2 runs (22 atoms, 108 k-points, spin-polarised, light settings): 12 to 20 s each on 16 vCPUs (AMD EPYC).", "r²SCAN relaxation (11 atoms, 6×6×6 k-mesh, 4 steps): 23 s on 4 vCPUs (AMD EPYC).", "r²SCAN single point with band energies (11 atoms, 6×6×6 k-mesh, bands at 50 k-points): 25 s on 4 vCPUs (AMD EPYC).", "Together these used 20 vCPU-minutes."]}}